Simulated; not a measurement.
{"formula": "Sr2Pt3O8", "space_group": "C2/m", "property": "Seebeck coefficient against doping and temperature", "of": {"carriers": "electrons"}, "method": {"name": "Boltzmann equation at a constant relaxation time, on HSE06's bands with spin–orbit coupling, as our own script fitted them to its levels and r²SCAN's", "program": "The DFT code and BoltzTraP2 26.3.1", "known_error": "In our only tests with gaps over 1 eV in r²SCAN, on three oxides and TiCoSb, whose gaps reach 2.2 eV, it fell short of all 14 measured coefficients, typically by a third."}, "notes": ["BoltzTraP2 interpolated the bands from 194 k-points that symmetry leaves distinct, and misses further points near the edges by about 1 meV.", "Each mass is that of one parabolic band with as many electrons and the same conductivity or Seebeck coefficient.", "The values without an axis are for grains of all orientations side by side. In so low a symmetry the axes are the conductivity's principal ones, which are found anew at each doping and temperature.", "While one sign of carrier conducts, the coefficient depends on how the relaxation time changes with energy, and not on its length. The second set of values has scattering in proportion to the density of states, which in doped crystals missed measurements by more, nearly always falling short, and sometimes had the wrong sign.", "The highest power factor is sought among the dopings of 10¹⁷ to 10²¹ per cm³ that give the coefficient the carriers' own sign, and leave the Fermi level within 0.5 eV of the gap.", "Doping only moves the Fermi level in the static crystal's bands, which is crude at 10²¹ per cm³. Phonon drag and polarons are left out, and whether the crystal can be so doped or so heated isn't calculated.", "The remaining notes are on the crystal's structure and ground state.", "In our tests on compounds of Rh, Ir, Pd, Pt or Au with oxygen or a halogen, the gap in r²SCAN was typically 30 to 50% narrower than HSE06's, which may itself be too wide."], "values": {"net_doping_per_cm3": [1e+18, 1e+19, 1e+20, 1e+21], "seebeck_coefficient_microvolt_per_K": {"300 K": [-668, -470, -274, -96], "600 K": [-736, -537, -339, -144], "900 K": [-768, -569, -371, -172]}, "seebeck_coefficient_with_scattering_by_density_of_states_microvolt_per_K": {"300 K": [-621, -423, -230, -71], "600 K": [-700, -502, -304, -114], "900 K": [-738, -539, -341, -144]}, "seebeck_coefficient_by_axis_microvolt_per_K": {"best conducting": {"300 K": [-665, -467, -271, -91], "600 K": [-728, -529, -331, -134], "900 K": [-758, -559, -361, -162]}, "second": {"300 K": [-662, -464, -269, -103], "600 K": [-744, -546, -349, -160], "900 K": [-782, -584, -386, -190]}, "third": {"300 K": [-695, -497, -300, -108], "600 K": [-751, -553, -354, -154], "900 K": [-776, -578, -380, -179]}}, "conductivity_over_relaxation_time_1e18_per_ohm_m_s": {"300 K": [0.012, 0.12, 1.2, 10], "600 K": [0.0096, 0.096, 0.95, 8.4], "900 K": [0.0075, 0.075, 0.74, 6.6]}, "conductivity_over_relaxation_time_by_axis_1e18_per_ohm_m_s": {"best conducting": {"300 K": [0.023, 0.23, 2.2, 19], "600 K": [0.017, 0.17, 1.7, 14], "900 K": [0.013, 0.13, 1.3, 11]}, "second": {"300 K": [0.0094, 0.094, 0.91, 7.6], "600 K": [0.0074, 0.074, 0.73, 6.7], "900 K": [0.0061, 0.061, 0.61, 5.6]}, "third": {"300 K": [0.0047, 0.047, 0.48, 4.8], "600 K": [0.0044, 0.044, 0.44, 4.1], "900 K": [0.0037, 0.037, 0.36, 3.3]}}, "fermi_level_above_the_conduction_band_bottom_eV": {"300 K": [-0.14, -0.08, -0.02, 0.07], "600 K": [-0.34, -0.22, -0.1, 0.05], "900 K": [-0.55, -0.37, -0.19, 0.0]}, "conductivity_mass_in_electron_masses": {"300 K": [2.3, 2.3, 2.3, 2.7], "600 K": [2.9, 2.9, 3.0, 3.4], "900 K": [3.7, 3.8, 3.8, 4.3]}, "seebeck_mass_in_electron_masses": {"300 K": [3.9, 3.9, 3.8, 3.4], "600 K": [3.3, 3.3, 3.2, 2.9], "900 K": [2.8, 2.8, 2.8, 2.5]}, "highest_power_factor_over_relaxation_time_1e10_W_per_m_K2_s": {"300 K": 12, "600 K": 19, "900 K": 20}, "doping_at_that_power_factor_per_cm3": {"300 K": 4e+20, "600 K": 6e+20, "900 K": 8e+20}, "seebeck_coefficient_at_that_power_factor_microvolt_per_K": {"300 K": -163, "600 K": -183, "900 K": -192}, "gap_of_these_bands_eV": 2.9}, "structure": {"cell": {"a": 11.575, "b": 6.306, "c": 5.37, "beta": 110.24}, "sites": [["Sr", "4i", 0.2802, 0, 0.8361], ["Pt", "2a", 0, 0, 0], ["Pt", "4h", 0, 0.2529, 0.5], ["O", "4i", 0.091, 0, 0.4016], ["O", "4i", 0.4031, 0, 0.5545], ["O", "8j", 0.1007, 0.2217, 0.8909]], "relaxed_in": "r²SCAN", "starting_structure": "a calculated one from the Alexandria database"}, "ground_state": {"method": "r²SCAN", "program": "dft", "energy_above_hull_meV_per_atom": 0, "magnetic_order": "none"}, "notes_on_the_results": {"notes": ["The bands are r²SCAN's, corrected by a fit to HSE06's own levels at 39 k-points. Near the edges the fit misses a point that is left out of it by about 3 meV, on average.", "The bands have a gap of 2.90 eV, against a gap of 1.50 eV in r²SCAN with spin–orbit coupling.", "Within 0.3 eV of their bottom, the conduction bands have minima at a point near k = (0, 0.39, 0.5) (2 valleys). Here k is in the reciprocal axes of the conventional cell. Valleys with a barrier of under 15 meV between them count as one."]}, "run_times": {"this_property": ["r²SCAN+SOC single point with band energies, 5 runs (13 atoms, 60 k-points): from 13 s (bands at 11 k-points) to 58 s (bands at 81 k-points) on 16 vCPUs (Intel Xeon), summing to 2.5 min.", "Gaussian-process model of a hybrid's correction to the bands, 3 runs: 1 to 2 s each on 4 vCPUs (AMD EPYC), summing to 4 s.", "HSE06+SOC single point with band energies, 2 runs (13 atoms, 24 k-points, light settings): 1.9 min (bands at 18 k-points) and 2.0 min (bands at 12 k-points) on 16 vCPUs (Intel Xeon).", "BoltzTraP2, band interpolation and Boltzmann transport (13 atoms, 10 bands, 194 irreducible k-points): 6 s on 4 vCPUs (AMD EPYC).", "BoltzTraP2, band interpolation and search for valleys (13 atoms, 10 bands, 194 irreducible k-points): 2 s on 4 vCPUs (AMD EPYC).", "Together these used 1.7 vCPU-hours."]}}